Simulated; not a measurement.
{"formula": "Mg12AgIn3", "space_group": "P4/mmm", "property": "Bader charges", "method": {"name": "r²SCAN, with Bader's analysis of the density", "program": "our DFT code", "known_error": "In our tests on over 100 crystals, our DFT code's and VASP's mean charges of an element differed by 0.01 e in the median, and by about 0.3 e at most, in perchlorates, where our DFT code's match a calculation with all the electrons."}, "notes": ["Sites are numbered by element in the order of the structure's list, and are given only where an element's atoms differ by 0.05 e or more.", "A Bader charge is not an oxidation state: in a salt it's usually smaller, and in an alloy it also counts how the atoms share the space.", "Our own script averages the atoms' charges, and gives any maximum of the density on a bond between two like atoms of a non-metal or metalloid to those atoms.", "Electrons between the atoms, as in an electride, count as an atom's unless the density has a maximum there."], "values": {"mean_charges_e": {"Mg": 1.12, "Ag": -3.37, "In": -3.35}, "charges_of_unlike_sites_e": {"Mg1": 0.61, "Mg2": 1.19, "Mg3": 1.16, "Mg4": 1.21, "Mg5": 1.12, "In1": -3.42, "In2": -3.32}, "mean_basin_volumes_Å3": {"Mg": 10.9, "Ag": 49.7, "In": 55.2}}, "structure": {"cell": {"a": 4.43, "c": 17.618}, "sites": [["Mg", "1a", 0, 0, 0], ["Mg", "1b", 0, 0, 0.5], ["Mg", "2g", 0, 0, 0.245], ["Mg", "4i", 0, 0.5, 0.1175], ["Mg", "4i", 0, 0.5, 0.3726], ["Ag", "1c", 0.5, 0.5, 0], ["In", "1d", 0.5, 0.5, 0.5], ["In", "2h", 0.5, 0.5, 0.2447]], "relaxed_in": "r²SCAN", "starting_structure": "a calculated one from the Alexandria database"}, "ground_state": {"method": "r²SCAN", "program": "our DFT code", "energy_above_hull_meV_per_atom": 16, "magnetic_order": "none"}, "run_times": {"this_property": ["Our DFT code, r²SCAN single point with Bader charges (16 atoms, 676 k-points): 30 s on 16 vCPUs (AMD EPYC)."]}}